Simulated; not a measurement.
{"formula": "V4Cr3Pt", "space_group": "P4/mmm", "property": "electric field gradients and quadrupole couplings", "method": {"name": "r²SCAN", "program": "dft", "known_error": "These runs use the DFT code's usual PAW data, as the ground state did."}, "notes": ["The gradients are for atoms at rest. Vzz is the tensor's principal value of largest size. A coupling is the size of eQVzz/h, for the isotope's tabulated quadrupole moment Q (Stone, IAEA, INDC(NDS)-0833, 2021). A site's number counts its element's sites in the structure's order.", "Spin–orbit coupling is left out, which can move the gradients at and beside Pt. In our tests it moved some heavy elements' by next to nothing, and Bi's in Bi₂Se₃ by over half.", "We haven't compared a gradient at Pt with measurement, so the known error doesn't cover it.", "The gradients are those of the magnetic state, whose order, uneven filling of the orbitals or slight distortion can give a site a gradient or an asymmetry that the structure's symmetry forbids. Where it makes a site's atoms differ, the largest is given. An NQR line leaves out the hyperfine field of that order, which would split it.", "The remaining notes are on the crystal's structure and ground state.", "r²SCAN puts the magnetic metals Cr, Fe and Co too low in energy beside many of their compounds, so one that has been made can seem unstable, most of all where that element is among its competing phases.", "r²SCAN can give a metal moments that are too large, or that the real one lacks, and can choose the wrong order."], "caution": "Some of these results are doubtful; see the notes after them.", "structure": {"cell": {"a": 4.21, "c": 5.973}, "sites": [["V", "4i", 0, 0.5, 0.239], ["Cr", "1a", 0, 0, 0], ["Cr", "1b", 0, 0, 0.5], ["Cr", "1c", 0.5, 0.5, 0], ["Pt", "1d", 0.5, 0.5, 0.5]], "relaxed_in": "r²SCAN", "starting_structure": "a calculated one from the Alexandria database"}, "values": {"sites": {"V": {"Vzz_1e21_V_per_m2": -0.57, "asymmetry": 0.37, "isotope": "51V", "quadrupole_coupling_size_MHz": 0.721, "highest_NQR_line_MHz": 0.152}, "Cr1": {"Vzz_1e21_V_per_m2": -0.41, "asymmetry": 0.0, "isotope": "53Cr", "quadrupole_coupling_size_MHz": 1.49, "highest_NQR_line_MHz": 0.745}, "Cr2": {"Vzz_1e21_V_per_m2": -4.11, "asymmetry": 0.0, "isotope": "53Cr", "quadrupole_coupling_size_MHz": 14.9, "highest_NQR_line_MHz": 7.46}, "Cr3": {"Vzz_1e21_V_per_m2": 4.85, "asymmetry": 0.0, "isotope": "53Cr", "quadrupole_coupling_size_MHz": 17.6, "highest_NQR_line_MHz": 8.8}, "Pt": {"Vzz_1e21_V_per_m2": 5.09, "asymmetry": 0.0, "Vzz_axis": "along c"}}}, "ground_state": {"method": "r²SCAN", "program": "dft", "energy_above_hull_meV_per_atom": 85, "magnetic_order": "ferrimagnetic"}, "notes_on_the_results": {"notes": ["By Löwdin's projections in the DFT code, Pt's d orbitals hold 8.80 electrons, and dxy + dx²−y² − (dxz + dyz)/2 − dz² is +0.03, with z along the axis of Vzz. These counts move charge from anions to cations, so they compare only between sites with like neighbours, and to about 0.03 electron. A positive imbalance makes Vzz more positive, but uneven p orbitals, which aren't counted, often outweigh it.", "The gradient at Pt is what is left of large parts that cancel.", "At V, Cr1, Cr2 and Cr3, a coarser mesh of k-points may change the gradient by up to a quarter, or by 0.04 × 10²¹ V/m² where it is small."]}, "run_times": {"this_property": ["r²SCAN single point with electric field gradients (8 atoms, 3,600 k-points, spin-polarised): 1.7 min on 16 vCPUs (Intel Xeon).", "r²SCAN single point with electric field gradients on a coarser k-mesh as a check (8 atoms, 1,694 k-points, spin-polarised): 2.1 min on 4 vCPUs (Intel Xeon).", "r²SCAN single point (8 atoms, 810 k-points, spin-polarised): 82 s on 4 vCPUs (AMD EPYC).", "Together these used 41 vCPU-minutes."]}}